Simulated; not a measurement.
{"molecule": "W(CO)4(NMe3)", "what": "How tetracarbonyl(trimethylamine)tungsten ionises, takes up an electron and breaks into ions, in the gas", "formula": "C7H9NO4W", "ligands": {"CO": "carbonyl", "NMe3": "trimethylamine"}, "about": "Each species is calculated as one molecule in vacuum, in its lowest form found. Molecules are chosen to fill series, and some have never been made.", "series": ["The ions of M(CO)4(NMe3), in the gas", "The ions of W(CO)4L (L neutral), in the gas", "Ions by the loss of CO from M(CO)4(NMe3), in the gas", "Ions by the loss of CO from W(CO)4L (L neutral), in the gas", "Ions by the loss of NMe3 from M(CO)4(NMe3), in the gas", "Ions by the loss of L from W(CO)4L (L neutral), in the gas"], "method": {"program": "PySCF 2.15.1, with density fitting. Our own code converges most of its orbitals, by direct minimisation, moves the atoms, and does some of its sums in a faster order.", "structures": "Relaxed in ωB97X-D3(BJ) and def2-TZVP (def2-SVP on C and H past 12 atoms), with core potentials beyond Kr, and with diffuse s and p functions for an anion. Differences of its forces gave the harmonic vibrations. Hirshfeld's charges and spins rest on spherical, spin-restricted Hartree–Fock atoms in their ground configurations, with fractional fillings.", "search": "A neutral's shapes, conformers and spins were searched with the learned potential OrbMol-v2, and then with DFT. Each ion was relaxed in its likely spins, first in def2-SVP, from the neutral's structure, from forms that the potential proposed and, with up to 8 atoms, from stretched and bent ones. It's the lowest form that any start reached, even if its bonds changed. Other isomers weren't searched for, and may lie lower.", "energies": "Differences of single points on those structures, with all electrons and scalar relativity (X2C), in x2c-TZVPPall with diffuse s, p and d functions (on H, x2c-TZVPall with a diffuse s). Each electronic state is the lowest found in ωB97X-D3(BJ), and the other methods start from it. Open shells are unrestricted, and so is a singlet where that was found to lower it. The main method is ωB97M-V, whose VV10 term is added after convergence, and B2GP-PLYP is a double hybrid. Each species has the spin that is lowest in ωB97M-V, unless all three other functionals put another lower. PBE0, and r²SCAN more so, tend to spread a hole or an extra electron too widely, which makes such ions too stable. An anion counts only if it holds its electron, in ωB97M-V and at its own structure, since the energy of one that doesn't depends on the basis.", "shared_terms": "Every method's value includes the same spin–orbit shift, from two-component X2C with Boettger's screening, in a split-valence basis, with 30% exact and 70% non-collinear Slater exchange, whose spin part is scaled where a transition metal's spin would otherwise change. In tests that scaling itself lowered a state by up to 0.14 eV (2% of an ionisation energy), and which states had it isn't recorded. The shift can also miss much of a degenerate level's lowering, which matters most in small radicals of heavy metals. Adiabatic values and thresholds are for 0 K, with the same unscaled zero-point energies. Vertical ones have none. An affinity is positive where the anion lies below the neutral.", "neutrals_whose_search_was_refined_in_PBE0-D3(BJ)_in_dft": ["W(CO)4(NMe3)", "CO", "W(CO)4", "NMe3"]}, "checks_against_measurements": ["On 24 measured vertical ionisation energies of transition metals' compounds (d⁰ and d¹⁰ halides and oxides, metallocenes and two carbonyls), ωB97M-V is off by a mean of 0.22 eV (2.3%), which passes the limit of 5% that was set beforehand, as do its trends. It had no case like this one, so this counts as unchecked.", "On 23 measured adiabatic ionisation energies of transition metals' compounds (small oxides, carbonyls, Cp compounds and three monofluorides), ωB97M-V is off by a mean of 0.22 eV (2.9%), which passes the limit of 5% that was set beforehand, as do its trends. It had no case like this one, so this counts as unchecked.", "On 36 measured adiabatic electron affinities of transition metals' compounds (mostly oxides and carbonyls, with only two halides), ωB97M-V is off by a mean of 0.20 eV (9.8%), which passes the limit of 12% that was set beforehand, as do its trends. It had no case like this one, so this counts as unchecked.", "On 14 measured vertical detachment energies (two thirds of them of metal halides' closed-shell anions), ωB97M-V is off by a mean of 0.13 eV (2.7%), but that is too few to judge. It gave no value for 1 more. Its mean signed error is -2.0%, and its largest is 0.22 eV. Its differences between related molecules are 17% off, and 5 of the 5 that are clearly not zero have the right sign. The other methods' mean errors are PBE0-D3(BJ) 11.1% on 14, r²SCAN-D4 15.0% on 14, B2GP-PLYP-D3(BJ) 5.4% on 14, CCSD(T) 1.2% on 14.", "On 16 measured thresholds of dissociative ionisation (of halomethanes, three hydrides and three carbonyls), ωB97M-V is off by a mean of 0.25 eV (2.1%), which passes the limit of 3% that was set beforehand, as do its trends. It had no case like this one, so this counts as unchecked.", "Vertical affinities and the other thresholds have no check of their own."], "check_of_the_search": "120 of these molecules, of up to 25 atoms, were drawn at random and calculated again from other starts, with twice the search. Of 63 main-group ones, 59 kept their ionisation energies and adiabatic affinity within 0.05 eV (about 0.5% of an ionisation energy), and in 1 a value changed by over 0.2 eV or only one search found the ion. Of 57 with a transition metal, 54 kept their ionisation energies and adiabatic affinity within 0.05 eV (about 0.5% of an ionisation energy), and in none a value changed by over 0.2 eV or only one search found the ion.", "check_in_a_second_code": "Psi4 1.11 repeated ωB97M-V's single points for 56 small molecules drawn at random, from its own first guess and with no search for the electronic state. Of 99 adiabatic ionisation energies and affinities, 88 agree within 0.02 eV (about 0.2% of an ionisation energy, or 1% of an affinity), and 9 differ by over 0.1 eV. In 8 of those Psi4's total energies are the higher, as they would be if it stopped in a higher state. The median difference is 0.3 meV. ", "doubts": ["Some of these results are doubtful; see the notes after them."], "ionisation": {"vertical_ionisation_energy": {"eV": {"ωB97M-V": 7.12, "PBE0-D3(BJ)": 7.35, "r²SCAN-D4": 7.42, "B2GP-PLYP-D3(BJ)": 7.47}, "agreement": "They agree on its sign, and span 0.35 eV (5% of ωB97M-V's).", "of_which_eV": {"spin–orbit": -0.04}}, "adiabatic_ionisation_energy": {"the_ion_is": "rearranged", "eV": {"ωB97M-V": 6.8, "PBE0-D3(BJ)": 7.11, "r²SCAN-D4": 7.25, "B2GP-PLYP-D3(BJ)": 7.24}, "agreement": "They agree on its sign, and span 0.45 eV (7% of ωB97M-V's).", "of_which_eV": {"zero-point": -0.01, "spin–orbit": 0.0}}, "the_ion's_relaxation_from_the_neutral's_structure_in_ωB97M-V_eV": -0.36, "the_orbital_that_is_emptied_in_ωB97M-V": {"percent_on": {"W 5d": 57, "O 2p": 22, "C 2p": 15}, "rms_radius_Å": 1.9, "without_that_electron_it_is_a": "doublet"}, "notes": ["W(CO)4(NMe3)⁺ has 1 new W–H contact at a bonding distance (2.14 Å).", "A spectrum is unlikely to show the adiabatic value, since that form is so unlike the neutral, and a barrier may lie between them.", "In the search's def2-SVP, the lowest form with the neutral's bonds is a quartet 1.1 eV higher, which may not be a minimum."]}, "attachment": {"vertical_electron_affinity": {"eV": {"ωB97M-V": 0.78, "PBE0-D3(BJ)": 0.9, "r²SCAN-D4": 0.93, "B2GP-PLYP-D3(BJ)": 0.81}, "agreement": "They agree on its sign, and span 0.15 eV (19% of ωB97M-V's).", "of_which_eV": {"spin–orbit": 0.0}}, "adiabatic_electron_affinity": {"eV": {"ωB97M-V": 1.14, "PBE0-D3(BJ)": 1.29, "r²SCAN-D4": 1.42, "B2GP-PLYP-D3(BJ)": 1.17}, "agreement": "They agree on its sign, and span 0.28 eV (25% of ωB97M-V's).", "of_which_eV": {"zero-point": 0.03, "spin–orbit": -0.01}}, "anion's_vertical_detachment_energy": {"eV": {"ωB97M-V": 1.57, "PBE0-D3(BJ)": 1.67, "r²SCAN-D4": 1.69, "B2GP-PLYP-D3(BJ)": 1.53}, "agreement": "They agree on its sign, and span 0.16 eV (10% of ωB97M-V's).", "of_which_eV": {"spin–orbit": -0.01}}, "the_ion's_relaxation_from_the_neutral's_structure_in_ωB97M-V_eV": -0.34, "the_extra_electron's_orbital_in_the_relaxed_anion_in_ωB97M-V": {"percent_on": {"C 2p": 40, "W 5d": 24, "O 2p": 16, "C 2s": 5, "W 6s": 4, "beyond the free atoms' filled and partly filled shells": 9}, "rms_radius_Å": 2.2, "without_that_electron_it_is_a": "singlet"}}, "breaking": {"a_threshold_is": "The least energy that an electron has to bring, for two parts at rest in their lowest forms. An ion can appear later than that, since no barrier or rate of breaking is calculated, and attachment happens only at the molecule's resonances, which aren't calculated either. A negative threshold means that the step gives out energy. To break a bond into neutrals or an ion pair, an electron usually has to excite the molecule first, which can take several eV more than the energy given. Only the breaks that are listed were calculated, and another, such as one within a ligand or the loss of H2 or HX, may need less.", "breaks": [{"parts": [{"species": "W(CO)3(NMe3)", "name": "tricarbonyl(trimethylamine)tungsten", "spins": {"W(CO)3(NMe3)": "singlet", "W(CO)3(NMe3)⁺": "doublet", "W(CO)3(NMe3)⁻": "doublet"}, "in_ωB97M-V_eV": {"adiabatic ionisation energy": 6.56, "adiabatic electron affinity": 0.75}}, {"species": "CO", "name": "carbon monoxide", "spins": {"CO": "singlet", "CO⁺": "doublet"}, "in_ωB97M-V_eV": {"adiabatic ionisation energy": 14.21}, "notes": ["No form of CO⁻ was found that holds its electron and lies less than 1 eV above CO, in ωB97X-D3(BJ) and without zero-point energy."]}], "thresholds": [{"bond dissociation energy at 0 K": "W(CO)4(NMe3) → W(CO)3(NMe3) + CO", "eV": {"ωB97M-V": 1.7, "PBE0-D3(BJ)": 1.93, "r²SCAN-D4": 2.01, "B2GP-PLYP-D3(BJ)": 1.89}, "agreement": "They agree on its sign, and span 0.31 eV (18% of ωB97M-V's).", "of_which_eV": {"zero-point": -0.09, "spin–orbit": 0.01}}, {"dissociative ionisation": "e⁻ + W(CO)4(NMe3) → W(CO)3(NMe3)⁺ + CO + 2 e⁻", "eV": {"ωB97M-V": 8.26, "PBE0-D3(BJ)": 8.79, "r²SCAN-D4": 8.97, "B2GP-PLYP-D3(BJ)": 8.88}, "agreement": "They agree on its sign, and span 0.71 eV (9% of ωB97M-V's).", "of_which_eV": {"zero-point": -0.11, "spin–orbit": -0.02}, "dissociation_energy_of_W(CO)4(NMe3)⁺_into_these_in_ωB97M-V_eV": 1.46}, {"dissociative ionisation": "e⁻ + W(CO)4(NMe3) → W(CO)3(NMe3) + CO⁺ + 2 e⁻", "eV": {"ωB97M-V": 15.91, "PBE0-D3(BJ)": 15.9, "r²SCAN-D4": 15.84, "B2GP-PLYP-D3(BJ)": 15.91}, "agreement": "They agree on its sign, and span 0.07 eV (0% of ωB97M-V's).", "of_which_eV": {"zero-point": -0.09, "spin–orbit": 0.01}, "dissociation_energy_of_W(CO)4(NMe3)⁺_into_these_in_ωB97M-V_eV": 9.12}, {"dissociative attachment": "e⁻ + W(CO)4(NMe3) → W(CO)3(NMe3)⁻ + CO", "eV": {"ωB97M-V": 0.95, "PBE0-D3(BJ)": 1.01, "r²SCAN-D4": 1.01, "B2GP-PLYP-D3(BJ)": 0.98}, "agreement": "They agree on its sign, and span 0.06 eV (6% of ωB97M-V's).", "of_which_eV": {"zero-point": -0.11, "spin–orbit": -0.03}, "dissociation_energy_of_W(CO)4(NMe3)⁻_into_these_in_ωB97M-V_eV": 2.1}, {"ion pair": "e⁻ + W(CO)4(NMe3) → W(CO)3(NMe3)⁻ + CO⁺ + e⁻", "eV": {"ωB97M-V": 15.17, "PBE0-D3(BJ)": 14.99, "r²SCAN-D4": 14.84, "B2GP-PLYP-D3(BJ)": 15.01}, "agreement": "They agree on its sign, and span 0.33 eV (2% of ωB97M-V's).", "of_which_eV": {"zero-point": -0.1, "spin–orbit": -0.03}}]}, {"parts": [{"species": "W(CO)4", "name": "tetracarbonyltungsten", "spins": {"W(CO)4": "singlet", "W(CO)4⁺": "doublet", "W(CO)4⁻": "doublet"}, "in_ωB97M-V_eV": {"adiabatic ionisation energy": 7.83, "adiabatic electron affinity": 1.85}}, {"species": "NMe3", "name": "trimethylamine", "spins": {"NMe3": "singlet", "NMe3⁺": "doublet"}, "in_ωB97M-V_eV": {"adiabatic ionisation energy": 7.72}, "notes": ["No form of NMe3⁻ was found that holds its electron and lies less than 1 eV above NMe3, in ωB97X-D3(BJ) and without zero-point energy."]}], "thresholds": [{"bond dissociation energy at 0 K": "W(CO)4(NMe3) → W(CO)4 + NMe3", "eV": {"ωB97M-V": 1.73, "PBE0-D3(BJ)": 1.73, "r²SCAN-D4": 1.76, "B2GP-PLYP-D3(BJ)": 1.96}, "agreement": "They agree on its sign, and span 0.23 eV (13% of ωB97M-V's).", "of_which_eV": {"zero-point": -0.07, "spin–orbit": 0.0}}, {"dissociative ionisation": "e⁻ + W(CO)4(NMe3) → W(CO)4⁺ + NMe3 + 2 e⁻", "eV": {"ωB97M-V": 9.56, "PBE0-D3(BJ)": 9.96, "r²SCAN-D4": 10.12, "B2GP-PLYP-D3(BJ)": 10.26}, "agreement": "They agree on its sign, and span 0.70 eV (7% of ωB97M-V's).", "of_which_eV": {"zero-point": -0.09, "spin–orbit": -0.03}, "dissociation_energy_of_W(CO)4(NMe3)⁺_into_these_in_ωB97M-V_eV": 2.76}, {"dissociative ionisation": "e⁻ + W(CO)4(NMe3) → W(CO)4 + NMe3⁺ + 2 e⁻", "eV": {"ωB97M-V": 9.45, "PBE0-D3(BJ)": 9.29, "r²SCAN-D4": 9.22, "B2GP-PLYP-D3(BJ)": 9.66}, "agreement": "They agree on its sign, and span 0.44 eV (5% of ωB97M-V's).", "of_which_eV": {"zero-point": -0.11, "spin–orbit": 0.0}, "dissociation_energy_of_W(CO)4(NMe3)⁺_into_these_in_ωB97M-V_eV": 2.66}, {"dissociative attachment": "e⁻ + W(CO)4(NMe3) → W(CO)4⁻ + NMe3", "eV": {"ωB97M-V": -0.13, "PBE0-D3(BJ)": -0.3, "r²SCAN-D4": -0.4, "B2GP-PLYP-D3(BJ)": -0.03}, "agreement": "They leave its sign open, as one is within 0.05 eV of zero, and span 0.37 eV (285% of ωB97M-V's).", "of_which_eV": {"zero-point": -0.1, "spin–orbit": -0.02}, "dissociation_energy_of_W(CO)4(NMe3)⁻_into_these_in_ωB97M-V_eV": 1.02}, {"ion pair": "e⁻ + W(CO)4(NMe3) → W(CO)4⁻ + NMe3⁺ + e⁻", "eV": {"ωB97M-V": 7.6, "PBE0-D3(BJ)": 7.26, "r²SCAN-D4": 7.06, "B2GP-PLYP-D3(BJ)": 7.68}, "agreement": "They agree on its sign, and span 0.62 eV (8% of ωB97M-V's).", "of_which_eV": {"zero-point": -0.15, "spin–orbit": -0.02}}]}], "notes": ["In ωB97M-V the lowest dissociative ionisation here is e⁻ + W(CO)4(NMe3) → W(CO)3(NMe3)⁺ + CO + 2 e⁻, at 8.26 eV. It's the lowest in the other methods too.", "In ωB97M-V the lowest dissociative attachment here is e⁻ + W(CO)4(NMe3) → W(CO)4⁻ + NMe3, at -0.13 eV. It's the lowest in the other methods too."]}, "structures": [{"species": "W(CO)4(NMe3)", "spin": "singlet", "in_ωB97X-D3(BJ)": {"parts": [{"part": "W", "count": 1, "Hirshfeld_charge_e": 0.11}, {"part": "CO", "count": 2, "distances_Å": {"W–C": 2.04}, "Hirshfeld_charge_e": -0.07}, {"part": "CO", "count": 1, "distances_Å": {"W–C": 1.933}, "Hirshfeld_charge_e": -0.15}, {"part": "CO", "count": 1, "distances_Å": {"W–C": 1.971}, "Hirshfeld_charge_e": -0.14}, {"part": "NMe3", "count": 1, "distances_Å": {"W–N": 2.301}, "Hirshfeld_charge_e": 0.32}], "angles_degrees": {"C–W–C": [86, 87, 88, 170], "C–W–N": [95, 114, 158]}, "zero_point_energy_eV": 4.275, "atoms_Å": "W 0.000 0.000 0.000; C 0.115 1.895 -0.746; O 0.263 2.919 -1.246; C -0.059 -0.599 -1.837; O -0.137 -0.959 -2.937; C 0.154 -1.968 0.514; O 0.325 -3.087 0.712; C 1.966 -0.025 -0.138; O 3.121 -0.026 -0.179; C -1.624 0.728 2.284; N -2.075 0.290 0.950; C -2.875 -0.944 1.062; C -2.895 1.340 0.318; H -1.013 -0.065 2.743; H -1.020 1.645 2.183; H -2.473 0.945 2.955; H -3.112 -1.311 0.054; H -2.299 -1.715 1.587; H -3.814 -0.753 1.613; H -3.835 1.494 0.880; H -3.132 1.041 -0.712; H -2.335 2.283 0.288"}}, {"species": "W(CO)4(NMe3)⁺", "spin": "doublet", "⟨S²⟩_in_ωB97M-V": 0.76, "spins_relaxed": ["doublet", "quartet"], "starts_relaxed": {"by the learned potential": 48, "by DFT": 6}, "in_ωB97X-D3(BJ)": {"parts": [{"part": "W", "count": 1, "Hirshfeld_charge_e": 0.23, "Hirshfeld_spin": 0.6}, {"part": "CO", "count": 2, "distances_Å": {"W–C": 2.064}, "Hirshfeld_charge_e": 0.04, "Hirshfeld_spin": 0.0}, {"part": "CO", "count": 1, "distances_Å": {"W–C": 2.019}, "Hirshfeld_charge_e": 0.08, "Hirshfeld_spin": 0.19}, {"part": "CO", "count": 1, "distances_Å": {"W–C": 2.045}, "Hirshfeld_charge_e": 0.08, "Hirshfeld_spin": 0.15}, {"part": "NMe3", "count": 1, "distances_Å": {"W–N": 2.22}, "Hirshfeld_charge_e": 0.53, "Hirshfeld_spin": 0.04}], "angles_degrees": {"C–W–C": [88, 89, 90, 177], "C–W–N": [92, 121, 149]}, "zero_point_energy_eV": 4.269, "atoms_Å": "W 0.000 0.000 0.000; C -0.077 1.903 -0.795; O -0.062 2.933 -1.276; C 0.191 -0.696 -1.885; O 0.281 -1.089 -2.950; C 0.177 -1.927 0.724; O 0.326 -2.993 1.090; C 2.031 0.203 0.130; O 3.153 0.339 0.250; C -1.275 0.545 2.168; N -2.006 0.232 0.922; C -2.867 -0.971 1.057; C -2.845 1.374 0.474; H -1.250 -0.310 2.853; H -0.201 0.852 1.954; H -1.681 1.427 2.682; H -3.268 -1.229 0.068; H -2.285 -1.817 1.439; H -3.705 -0.766 1.743; H -3.718 1.486 1.136; H -3.189 1.185 -0.552; H -2.261 2.302 0.492"}}, {"species": "W(CO)4(NMe3)⁻", "spin": "doublet", "⟨S²⟩_in_ωB97M-V": 0.78, "spins_relaxed": ["doublet", "quartet"], "starts_relaxed": {"by the learned potential": 26, "by DFT": 3}, "in_ωB97X-D3(BJ)": {"parts": [{"part": "W", "count": 1, "Hirshfeld_charge_e": -0.01, "Hirshfeld_spin": 0.37}, {"part": "CO", "count": 2, "distances_Å": {"W–C": 2.024}, "Hirshfeld_charge_e": -0.28, "Hirshfeld_spin": 0.29}, {"part": "CO", "count": 1, "distances_Å": {"W–C": 1.932}, "Hirshfeld_charge_e": -0.3, "Hirshfeld_spin": -0.06}, {"part": "CO", "count": 1, "distances_Å": {"W–C": 1.956}, "Hirshfeld_charge_e": -0.26, "Hirshfeld_spin": 0.03}, {"part": "NMe3", "count": 1, "distances_Å": {"W–N": 2.385}, "Hirshfeld_charge_e": 0.13, "Hirshfeld_spin": 0.08}], "angles_degrees": {"C–W–C": [88, 89, 99, 161], "C–W–N": [91, 95, 177]}, "zero_point_energy_eV": 4.241, "atoms_Å": "W 0.000 0.000 0.000; C 0.131 1.988 -0.353; O 0.252 3.139 -0.553; C -0.649 -0.588 -1.722; O -1.034 -0.949 -2.776; C 0.186 -1.800 0.904; O 0.337 -2.839 1.428; C 1.820 -0.202 -0.687; O 2.902 -0.328 -1.117; C -2.043 0.732 2.332; N -2.174 0.280 0.942; C -2.899 -0.998 0.903; C -2.927 1.276 0.166; H -1.470 -0.012 2.902; H -1.489 1.680 2.354; H -3.039 0.874 2.804; H -2.949 -1.352 -0.135; H -2.360 -1.747 1.496; H -3.926 -0.879 1.308; H -3.955 1.394 0.569; H -2.975 0.955 -0.882; H -2.409 2.243 0.206"}}], "notes_on_the_results": {"doubts": ["ωB97M-V lies 0.53 eV outside the other functionals' range for e⁻ + W(CO)4(NMe3) → W(CO)3(NMe3)⁺ + CO + 2 e⁻ (and over 0.3 eV for the adiabatic ionisation energy and 1 more threshold), so the main value is unsure. In smaller compounds of transition metals where it did so, CCSD(T) usually lay towards the others."]}, "run_times": ["ωB97X-D3(BJ) relaxations of a neutral species, with its vibrations, and its single points in four functionals and with spin–orbit coupling, and its ions at that structure, its Hartree–Fock orbitals and its dipole in small fields, in PySCF, 2 runs (20 to 22 atoms): 2,193 to 3,308 s each on 16 vCPUs (AMD EPYC).", "search over the ions' shapes, conformers and spins, with the learned potential OrbMol-v2, 4 runs (9 to 22 atoms): 41 to 307 s each on 4 vCPUs (AMD EPYC).", "ωB97X-D3(BJ) relaxations of a cation, with its vibrations, and its single points in four functionals and with spin–orbit coupling, in PySCF, 2 runs (20 to 22 atoms): 2,117 to 4,055 s each on 16 vCPUs (AMD EPYC, Intel Xeon).", "ωB97X-D3(BJ) relaxations of an anion, with its vibrations, and its single points in four functionals and with spin–orbit coupling, in PySCF, 2 runs (20 to 22 atoms): 2,753 to 4,440 s each on 16 vCPUs (Intel Xeon).", "search over shapes, conformers and spins, with the learned potential OrbMol-v2 (20 atoms): 132 s on 4 vCPUs (AMD EPYC).", "ωB97X-D3(BJ) relaxations of a neutral species, with its vibrations, and its single points in four functionals and with spin–orbit coupling, and its ions at that structure, its Hartree–Fock orbitals and its dipole in small fields, in PySCF, 2 runs (2 to 13 atoms): 21 to 304 s each on 4 vCPUs (AMD EPYC).", "ωB97X-D3(BJ) relaxations of a cation, with its vibrations, and its single points in four functionals and with spin–orbit coupling, in PySCF, 2 runs (2 to 13 atoms): 26 to 242 s each on 4 vCPUs (AMD EPYC).", "ωB97X-D3(BJ) relaxations of an anion, in PySCF, 2 runs (2 to 13 atoms): 14 to 129 s each on 4 vCPUs (AMD EPYC).", "ωB97X-D3(BJ) relaxations of a neutral species, with its vibrations, and its single points in four functionals and with spin–orbit coupling, and its ions at that structure, its Hartree–Fock orbitals and its dipole in small fields, in PySCF (9 atoms): 1,508 s on 8 vCPUs (AMD EPYC).", "ωB97X-D3(BJ) relaxations of a cation, with its vibrations, and its single points in four functionals and with spin–orbit coupling, in PySCF (9 atoms): 2,378 s on 8 vCPUs (AMD EPYC).", "ωB97X-D3(BJ) relaxations of an anion, with its vibrations, and its single points in four functionals and with spin–orbit coupling, in PySCF (9 atoms): 2,426 s on 8 vCPUs (AMD EPYC)."]}